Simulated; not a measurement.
{"formula": "Rb2AgInCl6", "space_group": "R-3", "property": "effective masses", "method": {"name": "r²SCAN+rVV10 without spin–orbit coupling or phonons, as the bare bands' conductivity masses, averaged over each edge's carriers at 300 K", "program": "The DFT code and BoltzTraP2 26.3.1", "known_error": "In our tests against HSE06 with spin–orbit coupling, r²SCAN's mean masses were 8% off for the electrons of 12 semiconductors and 13% off for the holes of nine, which were mostly too light."}, "notes": ["A carrier's mass is the harmonic mean over directions.", "The distance to the next band is the least at one k-point, among the states within 0.1 eV of the edge.", "Spin–orbit coupling on its heavy atoms can change the masses markedly.", "Spin–orbit coupling splits a degenerate valence top, and can make the holes' density-of-states mass lighter.", "The remaining notes are on the crystal's structure and ground state.", "r²SCAN+rVV10 puts Cu's and Ag's filled d levels too high, so such a compound's gap is typically 1 to 2 eV too narrow, and can close."], "structure": {"cell": {"a": 7.354, "c": 17.498}, "sites": [["Rb", "6c", 0, 0, 0.2488], ["Ag", "3a", 0, 0, 0], ["In", "3b", 0, 0, 0.5], ["Cl", "18f", 0.0127, 0.4589, 0.2489]], "relaxed_in": "r²SCAN+rVV10", "starting_structure": "a calculated one from the Open Quantum Materials Database"}, "values": {"electron_mass_mₑ": 0.37, "electron_masses_by_direction_mₑ": {"in the ab plane": 0.38, "along c": 0.35}, "electron_density_of_states_mass_mₑ": 0.36, "effective_density_of_conduction_states_at_300_K_per_cm3": 5.5e+18, "conduction_bottom_at": "Γ", "distance_to_the_next_conduction_band_eV": 3.45, "hole_mass_mₑ": 0.95, "hole_masses_by_direction_mₑ": {"in the ab plane": 0.95, "along c": 0.94}, "hole_density_of_states_mass_mₑ": 5.4, "effective_density_of_valence_states_at_300_K_per_cm3": 3.2e+20, "valence_top_at": "Γ", "distance_to_the_next_valence_band_eV": 0.0}, "ground_state": {"method": "r²SCAN+rVV10", "program": "dft", "energy_above_hull_meV_per_atom": 0, "magnetic_order": "none"}, "notes_on_the_results": {"notes": ["Two bands meet at the valence top, to within 5 meV."]}, "run_times": {"this_property": ["r²SCAN+rVV10 single point with band energies, 2 runs (10 atoms, 50 k-points): 8 s (bands at 1 k-point) and 13 s (bands at 40 k-points) on 4 vCPUs (Intel Xeon).", "r²SCAN+rVV10 single point with band energies, 5 runs (10 atoms, 50 k-points): from 11 s (bands at 141 k-points) to 22 s (bands at 320 k-points) on 16 vCPUs (Intel Xeon), summing to 86 s.", "BoltzTraP2, band interpolation and Boltzmann transport (10 atoms, 3 bands, 695 irreducible k-points): 18 s on 4 vCPUs (AMD EPYC).", "Together these used 26 vCPU-minutes."]}}